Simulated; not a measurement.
{"formula": "C22H28N2NiO10", "space_group": "P-1", "property": "relaxed structure and formation energy", "method": {"name": "r²SCAN+rVV10", "program": "dft", "known_error": "On molecular and organic crystals with hydrogen in our tests, none with a Hubbard U, it put 14 formation energies 0.1 eV per atom below their measured enthalpies, and made volumes 5% too small, on average. Its competing phases and elements may have used any of our builds. Put on one zero, their energies agreed within 0.13 meV per atom in nine of ten, but about one magnetic run in fifty ended in another state."}, "notes": ["DFT took every step of the relaxation. No distortion of lower symmetry was looked for, except any that an order of spins or orbitals brings, so the crystal may be unstable against one.", "The hull is built from a list of measured and predicted phases of these elements, in the same method. Most of those were relaxed by a learned potential and then loosely by DFT, which in a few left the potential's cell as it was.", "In our tests the cohesive energies of 22 transition metals missed by 0.4 eV per atom on average, and a compound carries its elements' errors in proportion.", "The formation energy leaves out zero-point energy, which matters with so much hydrogen.", "The cohesive energy is relative to free atoms, and not to free molecules.", "An organic compound can lie far above the hull and still keep, since its bonds change only over high barriers.", "The groups are judged by their atoms' distances, and leave out bonds to metals.", "A label such as H1 counts that element's sites, in the structure's order.", "The formation energy is relative to N₂ molecules, H₂ molecules, ferromagnetic fcc Ni, graphite and O₂ molecules.", "Our list of phases has no other structure of this formula, so none was compared.", "Without a U, the gap in r²SCAN+rVV10 of a compound with moments on an open d shell can be several times too narrow.", "r²SCAN+rVV10 can choose the wrong magnetic order, or give one to a crystal that really has none."], "caution": "Some of these results are doubtful; see the notes after them.", "structure": {"cell": {"a": 7.044, "b": 8.67, "c": 10.092, "alpha": 79.69, "beta": 74.41, "gamma": 69.59}, "sites": [["N", "2i", 0.0938, 0.2189, 0.937], ["H", "2i", 0.0329, 0.9012, 0.3832], ["H", "2i", 0.1396, 0.7072, 0.6895], ["H", "2i", 0.1351, 0.2777, 0.427], ["H", "2i", 0.2008, 0.7298, 0.1948], ["H", "2i", 0.1776, -0.0056, 0.5276], ["H", "2i", 0.1862, 0.9457, 0.7539], ["H", "2i", 0.3056, 0.4961, 0.3663], ["H", "2i", 0.3607, 0.5605, 0.8541], ["H", "2i", 0.364, 0.9286, 0.3124], ["H", "2i", 0.3614, 0.898, 0.8372], ["H", "2i", 0.3697, 0.2089, 0.6], ["H", "2i", 0.4625, 0.3157, 0.0267], ["H", "2i", 0.4609, 0.7639, 0.5614], ["H", "2i", 0.5175, 0.6297, 0.4316], ["Ni", "1a", 0, 0, 0], ["C", "2i", 0.0343, 0.351, 0.8439], ["C", "2i", 0.0663, 0.6114, 0.7124], ["C", "2i", 0.0877, 0.3797, 0.3507], ["C", "2i", 0.1266, 0.6349, 0.2206], ["C", "2i", 0.1311, 0.4775, 0.8105], ["C", "2i", 0.1843, 0.5036, 0.316], ["C", "2i", 0.2413, 0.2122, 0.9986], ["C", "2i", 0.2887, 0.4638, 0.8773], ["C", "2i", 0.2927, 0.0671, 0.1036], ["C", "2i", 0.3437, 0.3312, 0.9718], ["C", "2i", 0.4905, 0.757, 0.4501], ["O", "2i", 0.116, 0.0549, 0.6106], ["O", "2i", 0.204, 0.9601, 0.1159], ["O", "2i", 0.2289, 0.8826, 0.8392], ["O", "2i", 0.3147, 0.8668, 0.4001], ["O", "2i", 0.4174, 0.0577, 0.1756]], "relaxed_in": "r²SCAN+rVV10", "before_relaxation": {"source": "a measured one from the Crystallography Open Database", "space_group": "P-1", "cell": {"a": 7.127, "b": 8.909, "c": 10.769, "alpha": 76.74, "beta": 74.39, "gamma": 70.66}, "sites": [["N", "2i", 0.0945, 0.2197, 0.9367], ["H", "2i", 0.0085, 0.929, 0.3701], ["H", "2i", 0.1182, 0.701, 0.7066], ["H", "2i", 0.1218, 0.288, 0.4013], ["H", "2i", 0.1761, 0.7174, 0.2021], ["H", "2i", 0.1886, 0.0064, 0.5396], ["H", "2i", 0.1925, 0.9388, 0.7755], ["H", "2i", 0.2679, 0.4982, 0.3555], ["H", "2i", 0.3346, 0.5508, 0.8704], ["H", "2i", 0.3435, 0.9357, 0.3323], ["H", "2i", 0.3477, 0.9025, 0.8562], ["H", "2i", 0.4036, 0.2139, 0.5964], ["H", "2i", 0.4288, 0.3252, 0.0208], ["H", "2i", 0.4526, 0.7087, 0.5189], ["H", "2i", 0.4918, 0.6701, 0.3776], ["Ni", "1a", 0, 0, 0], ["C", "2i", 0.0374, 0.3522, 0.8456], ["C", "2i", 0.0616, 0.6161, 0.7244], ["C", "2i", 0.0816, 0.3767, 0.3392], ["C", "2i", 0.114, 0.6357, 0.2204], ["C", "2i", 0.1265, 0.4806, 0.8181], ["C", "2i", 0.1697, 0.5039, 0.3112], ["C", "2i", 0.2352, 0.2131, 0.998], ["C", "2i", 0.2745, 0.4684, 0.8861], ["C", "2i", 0.2869, 0.0667, 0.0991], ["C", "2i", 0.33, 0.3351, 0.9756], ["C", "2i", 0.4755, 0.7517, 0.4276], ["O", "2i", 0.1249, 0.0356, 0.618], ["O", "2i", 0.2007, 0.9601, 0.1116], ["O", "2i", 0.2273, 0.8923, 0.8523], ["O", "2i", 0.3106, 0.8818, 0.4027], ["O", "2i", 0.4096, 0.0582, 0.1655]]}}, "values": {"formation_energy_eV_per_atom": -0.428, "energy_above_hull_meV_per_atom": 139, "cohesive_energy_eV_per_atom": 4.84, "band_gap_eV": 2.12, "gap_is_direct": false, "least_direct_gap_eV": 2.13, "density_g_per_cm3": 1.62, "volume_Å3_per_atom": 8.79, "magnetic_order": "ferromagnetic", "kind_of_order_is_decided_in_this_method": false, "net_moment_μB_per_formula_unit": 2.0, "covalent_groups_of_non_metals_per_formula_unit": {"C10H6NO2": 2, "H2O": 4, "CH4O": 2}, "dimensions_of_bonding": 0, "is_polar": false, "nearest_neighbours_Å": {"H–O": 0.97, "H–C": 1.08, "C–O": 1.26, "N–C": 1.33, "C–C": 1.37, "Ni–O": 1.99}, "neighbours": {"N": "2 C at 1.33 and 1.36 Å (118° apart) and 1 Ni at 2.16 Å", "H1": "1 O at 0.97 Å, facing 1 O at 1.95 Å (O–H···O 164°)", "H2, H3, H4, H7, H8, H11, H12, H13 and H14": "1 C at 1.08 to 1.09 Å", "H5, H6, H9 and H10": "1 O at 0.98 to 0.99 Å, facing 1 O at 1.66 to 1.70 Å (O–H···O 170 to 179°)", "Ni": "4 O (2 at 1.99 and 2 at 2.08 Å) and 2 N at 2.16 Å [NiO₄N₂ octahedron, angles 79 to 101°]", "C1 and C7": "1 N at 1.33 to 1.36 Å and 2 C at 1.40 to 1.50 Å", "C2, C3, C4, C6, C8 and C10": "1 H at 1.08 to 1.09 Å and 2 C at 1.37 to 1.41 Å (C–C–C 119 to 121°)", "C5": "3 C (2 at 1.41 and 1 at 1.43 Å)", "C9": "2 O at 1.26 Å (123° apart) and 1 C at 1.50 Å", "C11": "3 H at 1.09 Å and 1 O at 1.43 Å", "O1": "2 H at 0.97 and 0.98 Å (107° apart)", "O2": "1 C at 1.26 Å and 1 Ni at 1.99 Å (C–O–Ni 118°)", "O3": "2 H at 0.98 and 0.99 Å (106° apart) and 1 Ni at 2.08 Å", "O4": "1 H at 0.99 Å and 1 C at 1.43 Å", "O5": "1 C at 1.26 Å"}, "lowest_mixture_of_other_formulas": [{"formula": "H2O", "space_group": "R-3", "share_of_atoms": 0.381, "formation_energy_eV_per_atom": -1.067, "structure_is_from": "the Materials Project"}, {"formula": "C", "share_of_atoms": 0.341}, {"formula": "NH3·H2O", "space_group": "Pbca", "share_of_atoms": 0.222, "formation_energy_eV_per_atom": -0.675}, {"formula": "CH4", "space_group": "I-43m", "share_of_atoms": 0.04, "formation_energy_eV_per_atom": -0.258, "structure_is_from": "the Materials Project"}, {"formula": "Ni", "share_of_atoms": 0.016}], "energy_above_that_mixture_meV_per_atom": 139}, "measured": ["Measured at 296 K: a = 7.127 Å, b = 8.909 Å, c = 10.769 Å, α = 76.74°, β = 74.39° and γ = 70.66° (Okabe and Muranishi, Acta Crystallographica C, 2003; COD 2013315). The relaxed volume is 9.8% smaller. In the measured cell, the relaxed fractional coordinates put the farthest atom 0.77 Å from its measured place."], "notes_on_the_results": {"notes": ["Another state ties with parallel spins, which are shown by convention.", "Its volume ends 10% smaller and its cell's c ends 6% shorter than in the measured structure from which it began. The calculation leaves out thermal and zero-point expansion.", "The strongest bonds, judged by their lengths, form separate NiC₂₀O₆N₂H₁₆, CH₄O and H₂O groups, and the shortest contact between those is H–O at 1.66 Å. Between atoms other than H it is O–O at 2.65 Å.", "Started from a learned potential's guess instead, DFT ends with 22 of the 63 atoms over 0.15 Å from the places that are given, by up to 1.29 Å for H, in a cell that is strained by up to 6%. That is 21 meV higher for all 63 atoms together, though on another k-mesh.", "The magnetic order is undecided, since the lowest states are too close to rank with confidence. The spins lie 7.0 Å or more apart and hardly couple, so they would be paramagnetic at all but the lowest temperatures.", "The gap depends on the order: in r²SCAN+rVV10 and on the same k-points, another state, with opposed spins and no net moment, has a gap that is 0.06 eV wider.", "The band gap is indirect, from the zone-boundary point k = (0, 0, 0.5) to the zone-boundary point k = (0, 0.5, 0). Both edges of the gap belong to the majority spin. The least direct gap within one spin lies at the zone-boundary point k = (0, 0.5, 0). Here k is in the reciprocal axes of the conventional cell."]}, "run_times": {"relaxation_and_ground_state": ["The learned potential PET-OMat, first guess at the structure, which DFT may not use (63 atoms): 40 s on 4 vCPUs (AMD EPYC).", "r²SCAN+rVV10 single point, 42 runs: from 6 s (63 atoms, 12 k-points, light settings) to 40 s (63 atoms, 80 k-points, spin-polarised) on 16 vCPUs, summing to 10 min.", "r²SCAN+rVV10 relaxation, 13 runs (spin-polarised): from 12 s (63 atoms, 12 k-points, 2 steps) to 2.2 min (126 atoms, 12 k-points, 17 steps) on 16 vCPUs (AMD EPYC), summing to 11 min.", "r²SCAN+rVV10 single point with band energies, 3 runs (63 atoms, 80 k-points, spin-polarised): from 55 s (bands at 45 k-points) to 59 s (bands at 95 k-points) on 16 vCPUs (AMD EPYC), summing to 2.9 min.", "Together these used 6.4 vCPU-hours."]}}